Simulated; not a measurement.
{"formula": "YAlO3", "space_group": "Pnma", "property": "surface energy and band edges", "of": {"face": "(0 1 0)", "terminations": ["O, with Al at 0.33 Å beneath it as cut", "YO, with O at 1.52 Å beneath it as cut"]}, "method": {"name": "r²SCAN on a slab", "program": "dft"}, "notes": ["The cut breaks 21.7 Y–O (2.29 to 2.58 Å) and 7.2 Al–O (1.90 Å) bonds per nm², for the two new faces together.", "The slab's two sides differ, so its energy and stress are their means, and any pair of numbers is in the order of the terminations.", "The slab is bare and stoichiometric. A learned potential (PET-OMat) chose its cut.", "The remaining notes are on the crystal's structure and ground state.", "The gap in r²SCAN is typically 20 to 30% too narrow, by our tests."], "caution": "Some of these results are doubtful; see the notes after them.", "structure": {"cell": {"a": 5.326, "b": 7.378, "c": 5.18}, "sites": [["Y", "4c", 0.0528, 0.25, 0.4879], ["Al", "4a", 0, 0, 0], ["O", "4c", 0.4783, 0.25, 0.584], ["O", "8d", 0.2066, 0.5443, 0.7063]], "relaxed_in": "r²SCAN", "starting_structure": "a calculated one from the Materials Project", "slab": {"atoms": 60, "thickness_A": 22.1, "surface_cell": {"a": 5.18, "b": 5.33, "gamma": 90.0}}}, "values": {"mean_surface_energy_J_per_m2": null, "ionisation_energy_eV": null, "electron_affinity_eV": null}, "ground_state": {"method": "r²SCAN", "program": "dft", "energy_above_hull_meV_per_atom": 0, "magnetic_order": "none"}, "notes_on_the_results": {"notes": ["As cut, the slab has an electric field inside, from a polar cut or from charge that passes between its sides, and it wasn't relaxed. Another termination of this face needn't have one. Such a field tilts a slab's levels, and makes its energy depend on its thickness. So its figures are unreliable, and none is given as a value."], "on_the_method": {"known_error": "None applies, since it gives no value."}}, "run_times": {"this_property": ["The learned potential PET-OMat, screening and relaxations of candidate slabs, 5 runs (at most 128 atoms): from 71 s (1 face) to 7.2 min (12 faces) on 16 vCPUs, summing to 14 min.", "r²SCAN relaxation in a fixed cell, 6 runs (cell with vacuum): from 66 s (40 atoms, 12 k-points, 5 steps) to 5.7 min (100 atoms, 8 k-points, 8 steps) on 16 vCPUs, summing to 18 min.", "r²SCAN single point, 8 runs: from 7 s (20 atoms, 72 k-points) to 51 s (40 atoms, 12 k-points, cell with vacuum) on 4 vCPUs (AMD EPYC), summing to 3.7 min.", "r²SCAN single point, 8 runs: from 9 s (20 atoms, 1,089 k-points) to 1.8 min (60 atoms, 121 k-points, cell with vacuum) on 16 vCPUs, summing to 5.8 min.", "r²SCAN single point with band energies, 3 runs (12 k-points, cell with vacuum): from 66 s (60 atoms, bands at 22 k-points) to 5.1 min (100 atoms, bands at 18 k-points) on 16 vCPUs, summing to 8.8 min.", "r²SCAN single point with band energies, 2 runs (20 atoms, bands at 1 k-point): 5 s (24 k-points) and 6 s (32 k-points) on 4 vCPUs (AMD EPYC).", "HSE06 single point with band energies (20 atoms, 24 k-points, bands at 4 k-points): 1.8 min on 16 vCPUs (Intel Xeon).", "HSE06 single point, 3 runs (6 k-points, cell with vacuum): from 2.1 min (40 atoms) to 23 min (60 atoms) on 16 vCPUs, summing to 28 min.", "Together these used 20 vCPU-hours.", "These runs were for 4 cuts of its faces together."]}}